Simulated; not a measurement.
{"material": "amorphous Sb₄₈Ge₁₃Ga₈Te₃₁", "family": "selector and phase-change alloys", "design": {"base": "Sb", "second": "Te", "second_percent": 31, "third": "Ge", "third_percent": 13, "fourth": "Ga", "fourth_percent": 8}, "nominal_atomic_percent": {"Ga": 8.0, "Ge": 13.0, "Sb": 48.0, "Te": 31.0}, "method": "One cell of this glass, which learned potentials quenched from the melt and DFT then relaxed. One cell's values scatter about the glass's. The melts were cooled under a load, which was chosen to bring six trial glasses near their measured densities. So fast a quench leaves more disorder than a real glass has, and the composition may really crystallise or unmix. The cells were relaxed in r²SCAN+rVV10 at one k-point, without spin, first by VASP and then more tightly by our DFT code, which moved this cell's atoms by up to 0.91 Å. The density, the neighbours, the spectrum and HSE06's levels are our DFT code's, of the cells as it left them. The moduli, the formation energy and any dielectric constant are VASP's, of the cells as VASP had left them. A cell counts as relaxed if no force is over 0.15 eV/Å. A learned potential proposes how the ions follow a strain or a field, and directions in which it slides are pinned. That can leave one cell's modulus a fifth too high. The moduli are Voigt's averages, an upper bound. Neighbours are counted within 0.4 Å of the sum of their covalent radii but not across four-membered rings, and their means are over the atoms. The mean bond length averages each kind of bond's median. The formation energy is from the elements' crystals and molecules, whose runs had their own cutoff and k-meshes, with no correction. The electrons' responses are plain r²SCAN's. The spectrum is our DFT code's, of independent electrons on a 2×2×2 mesh, with the empty bands raised by HSE06's shift. Tauc's line is fitted where α is 100,000 to 400,000 per cm. The index is at 1550 nm, from that spectrum alone. The index leaves out the defects' absorption, below the Tauc gap or under 0.25 eV in r²SCAN. A nearly gapless cell's index can be a fifth from the others'. In plain r²SCAN this cell's gap is 0.53 eV at Γ, but 0.25 eV on the spectrum's mesh, so a gap at Γ overstates its band gap.", "check_against_measurements": {"summary": "Against measurements on chalcogenide films and glasses, this method's mean error, and its root-mean-square error in a change, were: density 3% low and 4% (32 cases, and 1 with no value); Young's modulus 14% low and 20% (32 cases); index 7% high and 11% (18 cases); dielectric constant κ 4% high and 24% (8 cases, and 2 with no value); Tauc gap 22% low and 29% (27 cases). Over amorphous materials of all sorts, they were 1% high and 2% for 50 bond lengths, and 1% high and 13% for 53 coordination numbers. Between like materials the Tauc gap did no better than predicting no change. There were too few cases to judge dielectric constant κ. No formation energy or thermal conductivity was compared. The check didn't have our DFT code's relaxation, spectra and levels, so the errors with those are untested.", "properties": {"density": {"bar": "met", "least_change_taken_as_resolved": "10%"}, "Young's modulus": {"bar": "missed, with an error in a change of 20%, against a bar of 13% and 44% for predicting no change", "least_change_taken_as_resolved": "22%"}, "refractive index": {"bar": "missed, with an error in a change of 11%, against a bar of 3.5% and 22% for predicting no change", "least_change_taken_as_resolved": "13%"}, "mean bond length": {"bar": "missed, with an error in a change of 2.7% among films, against a bar of 2% and 22% for predicting no change", "least_change_taken_as_resolved": "4%"}, "mean coordination number": {"bar": "missed, with an error in a change of 13% (15% among films), against a bar of 10% and 69% for predicting no change", "least_change_taken_as_resolved": "17%"}}, "failed": {"Tauc gap, between like materials": "an error in a change of 29%, against a bar of 9% and 24% for predicting no change"}}, "atoms_in_the_cell": {"Ga": 8, "Ge": 13, "Sb": 48, "Te": 31}, "density_g_per_cm3": 5.818, "youngs_modulus_gpa": null, "mean_coordination": 3.08, "mean_bond_length_angstrom": 2.783, "formation_energy_ev_per_atom": 0.016, "refractive_index": 5.082, "tauc_gap_ev": 0.532, "bulk_modulus_gpa": null, "shear_modulus_gpa": null, "hse06_gap_between_levels_at_gamma_ev": 0.69, "failures": ["It gave no response to a field. The electrons didn't reach self-consistency."], "structure_from_the_learned_potential": {"cubic_cell_side_angstrom": 14.671, "positions_angstrom": {"Ga": [[3.767, 5.451, 3.642], [1.654, 8.291, 5.019], [3.093, 11.49, 3.331], [13.506, 3.371, 11.145], [7.491, 0.279, 9.165], [1.985, 5.414, 8.389], [14.483, 13.82, 1.495], [2.028, 8.54, 1.167]], "Ge": [[9.795, 12.489, 9.569], [12.49, 14.028, 5.241], [8.649, 10.337, 9.516], [11.521, 13.076, 13.32], [5.061, 10.034, 2.813], [6.15, 3.074, 1.406], [9.998, 7.36, 11.532], [13.519, 0.453, 3.342], [11.927, 1.404, 13.624], [9.877, 4.115, 8.773], [9.536, 6.571, 5.693], [6.24, 0.973, 0.198], [7.676, 2.502, 3.243]], "Sb": [[1.289, 13.417, 11.589], [2.804, 10.667, 14.369], [0.216, 3.542, 0.631], [12.402, 9.085, 2.986], [11.456, 0.98, 7.147], [4.758, 4.846, 10.953], [8.834, 11.093, 1.294], [13.504, 14.435, 8.836], [3.334, 11.625, 5.964], [10.035, 14.197, 1.395], [4.051, 5.622, 13.648], [3.925, 13.188, 12.785], [8.365, 9.311, 5.838], [5.825, 13.91, 2.27], [9.628, 8.535, 2.461], [6.789, 5.12, 14.555], [10.85, 10.639, 6.489], [0.638, 2.138, 4.273], [6.005, 12.667, 6.214], [4.762, 11.899, 10.292], [14.358, 5.551, 7.089], [7.216, 11.122, 4.005], [1.773, 1.365, 8.027], [14.116, 2.611, 6.838], [8.274, 14.62, 3.616], [4.402, 1.103, 4.034], [1.985, 11.538, 9.441], [1.702, 8.919, 10.772], [2.825, 3.003, 13.948], [3.659, 3.186, 2.193], [10.361, 8.309, 9.042], [12.899, 6.375, 2.086], [10.522, 6.7, 0.426], [7.197, 3.563, 12.078], [11.825, 8.428, 13.17], [9.652, 4.215, 3.004], [6.431, 2.446, 5.57], [2.044, 14.572, 5.474], [5.537, 5.191, 5.633], [6.543, 10.245, 7.903], [12.23, 8.216, 5.733], [12.272, 12.452, 10.597], [7.594, 10.635, 11.934], [0.402, 10.99, 12.863], [4.937, 1.229, 12.576], [5.649, 7.438, 10.07], [10.094, 10.743, 13.357], [1.554, 5.497, 10.993]], "Te": [[10.698, 4.03, 5.566], [0.919, 9.96, 3.121], [1.387, 2.673, 11.141], [12.847, 9.825, 10.009], [9.887, 4.737, 11.531], [0.097, 8.867, 7.022], [14.393, 12.766, 6.493], [7.542, 6.212, 3.849], [11.147, 12.124, 4.068], [4.944, 14.377, 8.812], [11.695, 1.846, 2.118], [1.237, 5.826, 4.307], [6.173, 10.77, 0.35], [3.576, 3.509, 7.587], [9.118, 13.734, 7.342], [4.206, 8.896, 5.433], [2.429, 13.36, 1.569], [13.387, 5.746, 9.946], [8.284, 6.289, 8.105], [4.406, 7.501, 1.886], [13.207, 11.751, 0.38], [11.772, 1.477, 10.778], [8.442, 13.846, 11.365], [0.299, 6.831, 0.153], [7.486, 2.854, 8.887], [12.737, 4.153, 13.576], [7.632, 7.847, 12.547], [14.602, 0.819, 14.102], [8.784, 1.376, 14.308], [3.214, 7.826, 8.452], [4.156, 9.022, 12.193]]}}, "structure_relaxed_by_dft": {"cubic_cell_side_angstrom": 14.775, "positions_angstrom": {"Ga": [[3.67, 5.114, 3.823], [1.794, 8.442, 4.899], [3.144, 11.747, 3.185], [13.476, 3.509, 11.348], [7.439, 0.467, 9.198], [2.043, 5.531, 8.419], [14.582, 13.899, 1.464], [2.128, 8.198, 1.118]], "Ge": [[9.7, 12.75, 9.813], [12.636, 14.137, 5.333], [8.69, 10.522, 9.64], [11.581, 13.176, 13.596], [5.32, 10.564, 3.003], [6.05, 3.195, 1.388], [10.117, 7.467, 11.592], [13.649, 0.374, 3.367], [11.975, 1.394, 13.777], [9.898, 4.13, 8.741], [9.614, 6.707, 5.73], [6.258, 1.149, 0.068], [7.59, 2.533, 3.231]], "Sb": [[1.501, 13.186, 11.894], [2.984, 10.181, 14.357], [0.253, 3.601, 0.579], [12.573, 9.099, 3.084], [11.617, 1.037, 7.217], [5.084, 4.73, 10.97], [8.882, 11.005, 1.309], [13.52, 14.647, 9.095], [3.446, 11.618, 5.907], [10.028, 14.367, 1.413], [3.948, 5.577, 13.531], [4.203, 13.097, 12.975], [8.459, 9.473, 5.865], [5.878, 14.08, 1.989], [9.791, 8.605, 2.606], [6.548, 5.436, 0.031], [10.954, 10.813, 6.554], [0.616, 2.106, 4.274], [6.044, 12.826, 6.376], [4.942, 12.168, 10.311], [14.593, 5.69, 6.958], [7.486, 11.579, 4.199], [1.752, 1.319, 8.004], [14.238, 2.726, 6.842], [8.186, 14.738, 3.559], [4.391, 0.949, 3.904], [2.19, 11.794, 9.438], [1.764, 9.15, 10.616], [2.738, 2.921, 13.864], [3.539, 3.035, 2.187], [10.483, 8.541, 9.172], [12.872, 6.344, 2.198], [10.528, 6.802, 0.502], [7.355, 3.859, 12.482], [11.904, 8.462, 13.336], [9.565, 4.259, 3.082], [6.374, 2.267, 5.57], [2.012, 14.63, 5.459], [5.482, 4.973, 5.767], [6.614, 10.372, 7.94], [12.352, 8.346, 5.843], [12.228, 12.617, 10.755], [7.664, 10.7, 12.107], [0.573, 10.627, 12.97], [5.133, 0.979, 12.449], [5.766, 7.38, 9.984], [10.208, 10.8, 13.505], [1.271, 5.824, 10.967]], "Te": [[10.782, 4.176, 5.58], [1.12, 10.012, 2.9], [1.291, 2.911, 11.172], [13.01, 10.062, 10.016], [9.912, 4.829, 11.567], [0.216, 9.014, 6.934], [14.483, 12.932, 6.711], [7.533, 6.178, 3.986], [11.243, 12.263, 4.158], [4.862, 14.641, 8.908], [11.714, 1.761, 2.245], [1.189, 5.919, 4.347], [6.453, 9.63, 0.79], [3.56, 3.482, 7.789], [9.2, 13.965, 7.533], [4.479, 9.019, 5.119], [2.409, 13.588, 1.481], [13.353, 5.804, 9.997], [8.459, 6.409, 8.177], [4.239, 7.011, 2.097], [13.214, 11.896, 0.487], [11.765, 1.594, 10.923], [8.108, 14.107, 11.471], [0.105, 6.772, 0.211], [7.466, 3.037, 8.831], [12.691, 4.139, 13.809], [7.768, 7.914, 12.618], [14.646, 0.835, 14.219], [8.883, 1.522, 14.498], [3.566, 7.69, 8.237], [4.266, 9.072, 11.953]]}}, "structure_as_vasp_had_left_it": {"cubic_cell_side_angstrom": 14.786, "positions_angstrom": {"Ga": [[3.752, 5.39, 3.79], [1.705, 8.476, 5.053], [3.158, 11.648, 3.203], [13.508, 3.43, 11.332], [7.456, 0.419, 9.178], [2.045, 5.499, 8.5], [14.605, 13.928, 1.468], [2.075, 8.404, 1.206]], "Ge": [[9.755, 12.738, 9.784], [12.669, 14.122, 5.334], [8.763, 10.499, 9.605], [11.593, 13.181, 13.6], [5.15, 10.133, 2.936], [6.139, 3.191, 1.387], [10.15, 7.448, 11.583], [13.66, 0.389, 3.372], [11.976, 1.39, 13.784], [9.91, 4.097, 8.738], [9.648, 6.665, 5.714], [6.241, 1.11, 0.1], [7.629, 2.475, 3.264]], "Sb": [[1.434, 13.249, 11.746], [2.879, 10.416, 14.433], [0.27, 3.597, 0.566], [12.457, 9.102, 3.02], [11.68, 1.043, 7.213], [5.118, 4.742, 10.996], [8.891, 11.057, 1.319], [13.588, 14.623, 9.065], [3.454, 11.793, 5.914], [10.014, 14.295, 1.442], [3.989, 5.557, 13.571], [4.112, 13.161, 12.922], [8.444, 9.416, 5.837], [5.762, 14.102, 2.081], [9.671, 8.514, 2.502], [6.651, 5.403, 14.768], [10.914, 10.798, 6.539], [0.568, 2.196, 4.245], [6.157, 12.782, 6.328], [4.952, 12.117, 10.336], [14.601, 5.701, 7.039], [7.325, 11.341, 4.062], [1.808, 1.292, 7.971], [14.271, 2.716, 6.878], [8.151, 14.664, 3.599], [4.324, 1.143, 3.867], [2.207, 11.655, 9.43], [1.792, 9.061, 10.759], [2.778, 2.89, 13.89], [3.599, 3.279, 2.126], [10.536, 8.511, 9.147], [12.905, 6.34, 2.193], [10.585, 6.738, 0.44], [7.387, 3.784, 12.46], [11.975, 8.436, 13.307], [9.63, 4.185, 3.074], [6.336, 2.316, 5.584], [2.037, 14.735, 5.347], [5.521, 5.06, 5.768], [6.641, 10.342, 7.954], [12.298, 8.326, 5.806], [12.268, 12.641, 10.771], [7.755, 10.719, 12.077], [0.499, 10.749, 12.976], [5.14, 1.01, 12.479], [5.802, 7.444, 10.125], [10.277, 10.786, 13.512], [1.278, 5.727, 11.063]], "Te": [[10.812, 4.134, 5.593], [0.992, 10.053, 3.071], [1.302, 2.807, 11.158], [12.991, 10.052, 10.066], [9.95, 4.805, 11.558], [0.098, 8.982, 7.063], [14.518, 12.902, 6.697], [7.561, 6.143, 3.958], [11.226, 12.272, 4.155], [4.908, 14.518, 8.786], [11.705, 1.741, 2.216], [1.216, 5.974, 4.378], [6.273, 10.448, 0.421], [3.577, 3.492, 7.784], [9.247, 13.961, 7.519], [4.31, 9.108, 5.448], [2.423, 13.527, 1.487], [13.39, 5.76, 10.004], [8.475, 6.379, 8.16], [4.366, 7.362, 2.057], [13.226, 11.917, 0.515], [11.774, 1.541, 10.914], [8.161, 14.076, 11.449], [0.192, 6.797, 0.263], [7.459, 3.001, 8.839], [12.738, 4.15, 13.777], [7.832, 7.945, 12.679], [14.666, 0.822, 14.211], [8.871, 1.436, 14.517], [3.527, 7.702, 8.428], [4.276, 9.058, 12.123]]}}, "notes_on_the_results": {"why_null": "Values of youngs_modulus_gpa, bulk_modulus_gpa and shear_modulus_gpa that aren't known to be sound are left out."}, "run_times": ["melt and quench on a learned NEP in LAMMPS, and an anneal on PET-MAD-S 1.6, 6 runs (100 atoms): 1,151 to 1,343 s each on 4 vCPUs (AMD EPYC).", "r²SCAN+rVV10 relaxation in our DFT code, 6 runs (100 atoms): 85 to 363 s each on 8 vCPUs (AMD EPYC, Intel Xeon).", "r²SCAN optical spectrum and HSE06 levels in our DFT code, 6 runs (100 atoms): 135 to 291 s each on 16 vCPUs (AMD EPYC, Intel Xeon)."]}